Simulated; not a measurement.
{"formula": "BaCa3Te4", "space_group": "P6_3/mmc", "property": "lattice thermal conductivity", "of": {"temperature_K": 600}, "method": {"name": "the phonons' Boltzmann equation with three-phonon, four-phonon and isotope scattering, and wave-like tunnelling between branches, on forces from r²SCAN+rVV10", "program": "The DFT code, phono3py 4.13 and FourPhonon 1.3, with our own scripts for the force constants", "known_error": "In our test of r²SCAN near 300 K on 44 crystals that are bonded in three dimensions, it lay typically 13% above single crystals' measured values and 50% above polycrystals', and one in ten was off by a factor of 2."}, "notes": ["Ba and Ca are ordered here on sites with like surroundings, over which a real sample may mix them at random. The conductivity is the ordered model's. Scattering by disorder is left out, so the disordered alloy's may be several times lower, above all where it mixes unlike masses.", "The conductivity is a mean over directions, for the perfect lattice as it is at 0 K, whether or not that survives to this temperature.", "The force constants were fitted to the forces in 54 randomly displaced supercells, with Born charges found by perturbation theory with r²SCAN.", "The strongest bonds set the cubic forces' share, which says little of a loosely held atom.", "The carriers' medians are weighted by the heat that each mode carries, and that of the free path needn't be the product of the other two. These medians follow whichever modes still carry the heat, so more scattering can raise them.", "Branches are counted from the lowest at each wavevector.", "The phonons' mesh has 507 wavevectors, and a listed mode's share of the heat is that of all its equivalent wavevectors together. The modes nearest Γ also stand for the longer waves that the mesh misses, so their shares, and those of the lowest frequencies, depend on the mesh.", "Tunnelling between branches is in the conductivity, and is left out of the shares of the heat and of the medians.", "An element's sites are numbered in the order in which the structure lists them.", "Wavevectors q are in the reciprocal axes of the conventional cell.", "The values leave out spin–orbit coupling.", "The remaining notes are on the crystal's structure and ground state.", "The gap in r²SCAN+rVV10 is typically 20 to 30% too narrow, by our tests.", "With spin–orbit coupling a gap in r²SCAN+rVV10 is usually too narrow, so it needn't be nearer the real one than the gap without."], "structure": {"cell": {"a": 4.573, "c": 30.438}, "sites": [["Ba", "2c", "1/3", "2/3", 0.25], ["Ca", "2a", 0, 0, 0], ["Ca", "4f", "1/3", "2/3", 0.6185], ["Te", "4e", 0, 0, 0.1772], ["Te", "4f", "1/3", "2/3", 0.0593]], "relaxed_in": "r²SCAN+rVV10", "starting_structure": "a calculated one from the Alexandria database"}, "values": {"conductivity_W_per_m_K": 1.7, "conductivity_by_axis_W_per_m_K": {"a": 1.6, "b": 1.6, "c": 1.7}, "isotopically_pure_conductivity_W_per_m_K": 1.7, "conductivity_in_100_nm_grains_W_per_m_K": 1.4, "conductivity_by_axis_within_one_100_nm_grain_W_per_m_K": {"a": 1.4, "b": 1.4, "c": 1.3}, "frequency_below_which_heat_is_carried_in_100_nm_grains_cm-1": {"50%": 55, "90%": 94}, "percent_of_heat_by_the_lowest_three_branches_in_100_nm_grains": 29, "lattice_thermal_diffusivity_mm2_per_s": 1.4, "isochoric_heat_capacity_MJ_per_m3_K": 1.19, "heat_carriers": {"median_free_path_nm": 10, "median_speed_km_per_s": 1.7, "median_lifetime_ps": 7.1, "percent_of_heat_capacity_that_carries_half_the_heat": 3.4}, "frequency_below_which_heat_is_carried_cm-1": {"50%": 48, "90%": 91}, "percent_of_heat_by_frequency_cm-1": {"0 to 20": 13, "20 to 40": 27, "40 to 60": 24, "60 to 80": 21, "80 to 100": 11, "100 to 120": 2, "over 120": 3}, "percent_of_heat_by_branch": {"1": 13, "2": 8, "3": 16, "4": 5, "5": 9, "6": 7, "7 to 48": 42}, "modes_that_carry_the_most_heat": [{"branch": 3, "at": "q = (1/13, 0, 0)", "equivalent_wavevectors": 6, "frequency_cm-1": 24, "speed_km_per_s": 3.5, "lifetime_ps": 32, "percent_of_heat": 5.2}, {"branch": 3, "at": "q = (0, 0, 1/3)", "equivalent_wavevectors": 2, "frequency_cm-1": 14, "speed_km_per_s": 3.8, "lifetime_ps": 130, "percent_of_heat": 4.6}, {"branch": 1, "at": "q = (1/13, 0, 1/3)", "equivalent_wavevectors": 12, "frequency_cm-1": 16, "speed_km_per_s": 2.2, "lifetime_ps": 26, "percent_of_heat": 2.7}, {"branch": 5, "at": "q = (1/13, 0, 1/3)", "equivalent_wavevectors": 12, "frequency_cm-1": 29, "speed_km_per_s": 3.6, "lifetime_ps": 9.5, "percent_of_heat": 2.7}, {"branch": 3, "at": "q = (1/13, 0, 1/3)", "equivalent_wavevectors": 12, "frequency_cm-1": 20, "speed_km_per_s": 2.0, "lifetime_ps": 43, "percent_of_heat": 2.4}, {"branch": 1, "at": "q = (1/13, 0, 0)", "equivalent_wavevectors": 6, "frequency_cm-1": 13, "speed_km_per_s": 2.0, "lifetime_ps": 42, "percent_of_heat": 2.2}, {"branch": 6, "at": "q = (0, 0, 1/3)", "equivalent_wavevectors": 2, "frequency_cm-1": 28, "speed_km_per_s": 3.6, "lifetime_ps": 57, "percent_of_heat": 1.8}, {"branch": 2, "at": "q = (1/13, 0, 1/3)", "equivalent_wavevectors": 12, "frequency_cm-1": 16, "speed_km_per_s": 2.1, "lifetime_ps": 17, "percent_of_heat": 1.7}], "heat_capacity_weighted_anharmonic_linewidth_percent_of_frequency": 3.5, "that_linewidth_without_four_phonon_scattering_percent": 2.0, "cubic_forces_at_classical_thermal_displacements_percent_of_harmonic": 29, "four_phonon_percent_of_heat_carrying_phonons_scattering": 14, "tunnelling_percent_of_conductivity": 14}, "ground_state": {"method": "r²SCAN+rVV10", "program": "dft", "energy_above_hull_meV_per_atom": 31, "magnetic_order": "none"}, "notes_on_the_results": {"notes": ["The conductivity would be 17% higher without four-phonon scattering, and unchanged in the relaxation-time approximation.", "Our own correction for the longest sound waves, which phono3py's mesh samples poorly, gives 6% of the conductivity.", "The grains' walls are taken to scatter every phonon. The conductivity in grains includes 0.24 W/(m K) of tunnelling, which was calculated again with the walls' scattering added to the modes' widths. The values by axis within one grain include tunnelling.", "Tunnelling isn't calculated again for the mean values without four-phonon scattering and with one isotope of each element, but is held at 0.24 W/(m K).", "By the fitted force constants, the lowest optical mode at Γ is 27 cm⁻¹, moving the atoms mostly perpendicular to c, with 57% of its kinetic energy on Te (49% on Te1) and 34% on Ba; and the lowest mode of the waves that double the cell, at A, is 14 cm⁻¹, moving the atoms mostly perpendicular to c, with 67% of its kinetic energy on Te (33% on Te1 and 33% on Te2), 18% on Ba and 15% on Ca (10% on Ca2). Under 40 cm⁻¹ the fit can be off by tens of cm⁻¹, and can hide a weak instability. A mode can be low because its atoms are heavy, so these shares needn't show which atom is held most loosely.", "A separate calculation of its harmonic spectrum, by frozen waves, found no imaginary mode at its own wavevectors."]}, "run_times": {"this_property": ["Drawing of randomly displaced supercells: 2 s on 4 vCPUs (AMD EPYC).", "r²SCAN+rVV10 single point, 58 runs: from 12 s (48 atoms, 4 k-points) to 68 s (80 atoms, 10 k-points) on 16 vCPUs (AMD EPYC), summing to 24 min.", "r²SCAN DFPT permittivity and Born charges with their ground state (16 atoms, 36 k-points, further k-points of its own for the field's response): 32 s on 16 vCPUs (AMD EPYC).", "phono3py and FourPhonon, phonon Boltzmann transport with three-phonon scattering and randomly sampled four-phonon processes, after a fit of force constants to given forces (16 atoms, 507 three-phonon q-points): 3.5 min on 16 vCPUs (AMD EPYC).", "Together these used 7.5 vCPU-hours."]}}